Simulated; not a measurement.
{"formula": "Zr5GaSn3", "space_group": "P6_3/mcm", "property": "vacancy", "of": {"defect": "Zr vacancy", "site": ["Zr", "4d", "1/3", "2/3", 0], "charge": 0}, "method": {"name": "r²SCAN supercell, relaxed in a fixed cell", "program": "dft", "known_error": "In 25 pure metals the vacancy's energy was 0.3 eV from the measured one on average and up to 1.1 eV off; no alloy or metallic compound was checked, and of magnetic compounds only two oxides, whose O vacancies were 0.3 and 0.9 eV too high."}, "notes": ["It is in a supercell of 54 atoms that repeats every 10.5 Å.", "In the compound the chemical potential of Zr is at most its element's, and wherever it is lower, the vacancy costs less by as much.", "An element's sites are numbered in the order in which the structure lists them.", "The values leave out spin–orbit coupling."], "values": {"formation_energy_with_its_atom_put_in_its_element_eV": 2.44, "the_same_with_no_atom_moved_eV": 2.55, "element_as": "ω-Zr (space group P6/mmm, lower in r²SCAN than its usual form)", "change_of_net_moment_muB": 0.0}, "structure": {"cell": {"a": 8.697, "c": 5.892}, "sites": [["Zr", "4d", "1/3", "2/3", 0], ["Zr", "6g", 0.2647, 0, 0.25], ["Ga", "2b", 0, 0, 0], ["Sn", "6g", 0.6111, 0, 0.25]], "relaxed_in": "r²SCAN", "starting_structure": "a measured one from the Crystallography Open Database"}, "ground_state": {"method": "r²SCAN", "program": "dft", "energy_above_hull_meV_per_atom": 0, "magnetic_order": "none"}, "notes_on_the_results": {"notes": ["Of the sites that DFT relaxed, the cheapest is Zr1.", "Relaxing moves the nearest atoms: 2 Zr by 0.11 Å inwards; 6 Sn by 0.02 Å inwards.", "A learned potential (PET-OMat) gave DFT its first guesses, and found no other low minimum by pushing the atoms around this vacancy. Also relaxed: Zr2, 0.36 eV higher (its largest move is Ga's 0.36 Å). That comparison is only on the relaxation's coarser k-points."]}, "run_times": {"this_property": ["The learned potential PET-OMat, relaxations of a supercell with a vacancy (53 atoms, 2 defect positions): 35 s on 16 vCPUs (AMD EPYC).", "r²SCAN relaxation in a fixed cell, 4 runs (3×3×3 k-mesh): from 54 s (54 atoms, 4 steps) to 2.1 min (53 atoms, 5 steps) on 16 vCPUs (Intel Xeon), summing to 5.9 min.", "r²SCAN single point, 10 runs: from 28 s (18 atoms, 384 k-points) to 4.4 min (53 atoms, 3×3×3 k-mesh, spin-polarised) on 16 vCPUs (Intel Xeon), summing to 24 min.", "r²SCAN single point (18 atoms, 81 k-points): 21 s on 4 vCPUs (Intel Xeon).", "Together these used 8.2 vCPU-hours.", "Its runs, timed or not, include those on the perfect crystal, but not any shared ones behind its element's energy."]}}